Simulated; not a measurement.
{"formula": "C24H46Cl2P2Pd", "space_group": "P-1", "property": "orbital make-up of the electronic states", "method": {"name": "r²SCAN+rVV10, with Löwdin's projections of the states", "program": "our DFT code", "known_error": "In our tests on 61 crystals, our DFT code and VASP agreed within 0.05 eV on a centre and 1 point on a share nine times in ten, but another choice of orbitals often changes a share by 10 to 60% of itself, and typically moves a centre by 0.1 eV, or by 0.3 for an early metal's d and 0.7 for a metal's p."}, "notes": ["Our DFT code projects the states on free atoms' orbitals, made orthogonal by Löwdin's method, and our own script averages over energy, so counts and shares are approximate.", "A shell's centre is the mean energy of the middle 80% of its filled states, over all its element's atoms, and its marks are the means around their 10% and 90% points. Its count includes its share of the bonds, so a formally empty shell has one too.", "Energies are from the valence-band top, and states are counted down to −12 eV, or −17 for C 2p, P 3p and Cl 3p. A shell may have gaps between its marks, so its centre is a mean and needn't be a level. Weight in a distant band can pull a mark far out, and the centre too.", "The shares of the highest filled and the lowest empty state are means over any states that are degenerate with them. Those within 0.3 eV can differ, since a flatter band nearby can outweigh that state.", "The rest of the states lies in shells that aren't named, such as most elements' outer s, or in no orbital, as between the atoms. Most metals' empty p shells aren't projected on, so their neighbours' counts and shares take in part of that weight.", "The remaining notes are on the crystal's structure and ground state.", "In a crystal of molecules, the gap in r²SCAN+rVV10 was typically 35 to 45% narrower than by G₀W₀ in our tests."], "values": {"filled_shells": {"Pd 4d": {"electrons_per_atom": 9.0, "centre_eV": -1.63, "lower_mark_eV": -4.0, "upper_mark_eV": -0.1}, "C 2p": {"electrons_per_atom": 3.3, "centre_eV": null, "lower_mark_eV": null, "upper_mark_eV": -2.1}, "P 3p": {"electrons_per_atom": 2.9, "centre_eV": null, "lower_mark_eV": null, "upper_mark_eV": -0.4}, "H 1s": {"electrons_per_atom": 0.7, "centre_eV": -4.65, "lower_mark_eV": -8.8, "upper_mark_eV": -2.0}, "Cl 3p": {"electrons_per_atom": 5.5, "centre_eV": -1.75, "lower_mark_eV": -3.7, "upper_mark_eV": -0.2}}, "shares_within_0.3_eV_of_the_valence_band_top_percent": {"Cl 3p": 45, "Pd 4d": 39, "P 3p": 7, "C 2p": 5, "H 1s": 1, "the rest": 2}, "shares_within_0.3_eV_of_the_conduction_band_bottom_percent": {"Pd 4d": 34, "Cl 3p": 26, "P 3p": 18, "C 2p": 4, "H 1s": 3, "the rest": 15}, "shares_of_the_highest_filled_state_percent": {"Pd 4d": 51, "Cl 3p": 46, "C 2p": 1, "the rest": 1}, "shares_of_the_lowest_empty_state_percent": {"Pd 4d": 34, "Cl 3p": 26, "P 3p": 17, "C 2p": 4, "H 1s": 3, "the rest": 16}}, "structure": {"cell": {"a": 8.122, "b": 9.152, "c": 9.22, "alpha": 85.88, "beta": 65.59, "gamma": 86.96}, "sites": [["Pd", "1a", 0, 0, 0], ["C", "2i", 0.0098, 0.3421, 0.8006], ["C", "2i", 0.0197, 0.7889, 0.428], ["C", "2i", 0.1047, 0.2639, 0.644], ["C", "2i", 0.0945, 0.5148, 0.2081], ["C", "2i", 0.1861, 0.8711, 0.3102], ["C", "2i", 0.2505, 0.6879, 0.8697], ["C", "2i", 0.2565, 0.5271, 0.2509], ["C", "2i", 0.2968, 0.8016, 0.1494], ["C", "2i", 0.3356, 0.7811, 0.7133], ["C", "2i", 0.386, 0.6514, 0.1618], ["C", "2i", 0.4069, 0.6793, 0.5753], ["C", "2i", 0.4849, 0.877, 0.7106], ["P", "2i", 0.1423, 0.7889, 0.0513], ["H", "2i", -0.0001, 0.4375, 0.2951], ["H", "2i", 0.0594, 0.1386, 0.4767], ["H", "2i", 0.0615, 0.6962, 0.4872], ["H", "2i", 0.1129, 0.3656, 0.8427], ["H", "2i", 0.1446, 0.9813, 0.2824], ["H", "2i", 0.1403, 0.4633, 0.0939], ["H", "2i", 0.1413, 0.6246, 0.8669], ["H", "2i", 0.1821, 0.1701, 0.6671], ["H", "2i", 0.2039, 0.3374, 0.5562], ["H", "2i", 0.2086, 0.5373, 0.3791], ["H", "2i", 0.2282, 0.8529, 0.7019], ["H", "2i", 0.2775, 0.885, 0.368], ["H", "2i", 0.2982, 0.6164, 0.5714], ["H", "2i", 0.3323, 0.4225, 0.227], ["H", "2i", 0.3509, 0.6087, 0.8812], ["H", "2i", 0.4037, 0.8774, 0.0774], ["H", "2i", 0.4099, 0.1884, 0.2675], ["H", "2i", 0.4321, 0.959, 0.8006], ["H", "2i", 0.4745, 0.6204, 0.041], ["H", "2i", 0.4773, 0.6657, 0.2197], ["H", "2i", 0.4724, 0.7404, 0.4608], ["H", "2i", 0.45, 0.0649, 0.4059], ["H", "2i", 0.5067, 0.6008, 0.5886], ["Cl", "2i", 0.2044, 0.1538, 0.025]], "relaxed_in": "r²SCAN+rVV10", "starting_structure": "a measured one from the Crystallography Open Database"}, "ground_state": {"method": "r²SCAN+rVV10", "program": "our DFT code", "energy_above_hull_meV_per_atom": 54, "magnetic_order": "none"}, "notes_on_the_results": {"notes": ["Part of C 2p lies far down, among the s bands, which pull its lower mark down to −9.9 eV, and can pull its centre too, which comes out at −4.83 eV, so neither is given as a value.", "Part of P 3p lies far down, among the s bands, which pull its lower mark down to −11.5 eV, and can pull its centre too, which comes out at −3.92 eV, so neither is given as a value."]}, "run_times": {"this_property": ["Our DFT code, r²SCAN+rVV10 single point with density of states (75 atoms, 36 k-points, 336-point k-mesh for the density of states): 2.4 min on 16 vCPUs (AMD EPYC)."]}}